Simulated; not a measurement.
{"material": "amorphous Si₅₁B₂₅Zr₂₄ oxynitride with 24% N", "family": "silicate glasses and oxynitrides", "design": {"base": "Si", "second": "B", "second_percent": 25, "third": "Zr", "third_percent": 24, "fourth": null, "fourth_percent": 0, "nitrogen": 24}, "nominal_atomic_percent": {"B": 9.35, "N": 15.03, "O": 47.58, "Si": 19.07, "Zr": 8.97}, "method": "The learned potential PET-MAD-S 1.6 cooled 6 melts of about 98 atoms (starting temperature 4100 to 4400 K) at 110 to 120 K/ps, with its pressure corrected to DFT's, to 45% of their starting temperature, and then to 300 K in a few ps. r²SCAN+rVV10 then relaxed each glass's atoms and volume at 0 K. Springs kept the hot anions from pairing. So fast a quench leaves more disorder than a real glass has, and the composition may really crystallise or unmix. VASP then calculated the cells in r²SCAN+rVV10 at one k-point, without spin. A cell counts as relaxed if no force is over 0.15 eV/Å. A learned potential proposes how the ions follow a strain or a field, and directions in which it slides are pinned. That can leave one cell's modulus a fifth too high. The moduli are Voigt's averages, an upper bound. Neighbours are counted within 1.32 times the cation's usual distance to its three nearest anions, and their means are over the cations. The mean bond length averages each kind of bond's median. The formation energy is from the elements' crystals and molecules, whose runs had their own cutoff and k-meshes, with no correction. The electrons' responses are plain r²SCAN's. The spectrum is of independent electrons on a finer mesh, with the empty bands raised by HSE06's shift. Tauc's line is fitted where α is 30,000 to 200,000 per cm, and no gap is given where it ends well below the cells' lowest transitions. The index is at 633 nm, from ε∞ in a finite field, with that spectrum's dispersion.", "check_against_measurements": {"summary": "Against measurements on dense films and bulk glasses of oxides and oxynitrides, this method's mean error, and its root-mean-square error in a change, were: density 1% low and 5% (45 cases); Young's modulus 18% low and 21% (29 cases); index 1% high and 3% (34 cases); dielectric constant κ 3% low and 37% (76 cases); Tauc gap 13% low and 23% (31 cases, and 1 with no value). Over amorphous materials of all sorts, they were 1% high and 2% for 50 bond lengths, and 1% high and 13% for 53 coordination numbers. No formation energy or thermal conductivity was compared.", "properties": {"density": {"bar": "met", "least_change_taken_as_resolved": "12%"}, "Young's modulus": {"bar": "missed, with an error in a change of 21% (23% among films), against a bar of 11% and 64% for predicting no change", "least_change_taken_as_resolved": "26%"}, "refractive index": {"bar": "missed, with an error in a change of 4.1% among films, against a bar of 3.5% and 19% for predicting no change", "least_change_taken_as_resolved": "7%"}, "dielectric constant κ": {"bar": "missed, with an error in a change of 37% (45% among films), against a bar of 15% and 90% for predicting no change", "least_change_taken_as_resolved": "57%"}, "Tauc gap": {"bar": "missed, with an error in a change of 23%, against a bar of 9% and 39% for predicting no change", "least_change_taken_as_resolved": "26%"}, "mean bond length": {"bar": "missed, with an error in a change of 2.7% among films, against a bar of 2% and 22% for predicting no change", "least_change_taken_as_resolved": "4%"}, "mean coordination number": {"bar": "missed, with an error in a change of 13% (15% among films), against a bar of 10% and 69% for predicting no change", "least_change_taken_as_resolved": "17%"}}}, "caution": "Some of these results are doubtful; see the notes after them.", "density_g_per_cm3": {"mean": 3.168, "standard_error": 0.068, "cells": 6}, "youngs_modulus_gpa": {"mean": 96.794, "standard_error": 8.014, "cells": 6}, "refractive_index": {"mean": 1.791, "standard_error": 0.022, "cells": 4}, "static_dielectric_constant": {"mean": 7.903, "standard_error": 0.536, "cells": 4}, "tauc_gap_ev": {"mean": 4.418, "standard_error": 0.197, "cells": 4}, "mean_coordination": {"mean": 4.217, "standard_error": 0.027, "cells": 6}, "mean_bond_length_angstrom": {"mean": 1.777, "standard_error": 0.006, "cells": 6}, "formation_energy_ev_per_atom": {"mean": -2.512, "standard_error": 0.012, "cells": 6}, "reuss_lower_bound_on_youngs_modulus_gpa": 84.768, "neighbours": {"B": {"N": {"number": 1.291, "median_distance_angstrom": 1.445}, "O": {"number": 1.673, "median_distance_angstrom": 1.386}}, "N": {"B": {"number": 0.798, "median_distance_angstrom": 1.445}, "Si": {"number": 1.506, "median_distance_angstrom": 1.711}, "Zr": {"number": 0.775, "median_distance_angstrom": 2.223}}, "O": {"B": {"number": 0.327, "median_distance_angstrom": 1.386}, "Si": {"number": 1.132, "median_distance_angstrom": 1.631}, "Zr": {"number": 0.883, "median_distance_angstrom": 2.117}}, "Si": {"N": {"number": 1.186, "median_distance_angstrom": 1.711}, "O": {"number": 2.814, "median_distance_angstrom": 1.631}}, "Zr": {"N": {"number": 1.302, "median_distance_angstrom": 2.223}, "O": {"number": 4.679, "median_distance_angstrom": 2.117}}}, "spectrum": {"note": "Near and below the gap it includes the defect states that so fast a quench leaves.", "photon_energy_ev": [3.4, 3.9, 4.4, 4.9, 5.4, 5.9, 6.4, 6.9, 7.4], "epsilon_2": [0.0, 0.0, 0.003, 0.146, 0.361, 0.716, 1.192, 1.675, 2.126]}, "notes_on_the_results": {"known_limit": "Over the 6 cells of amorphous Si₅₁B₂₅Zr₂₄ oxynitride with 24% N, 8 of the 55 B atoms have only two neighbours. The learned potential's fast quench often leaves such atoms, so boron's coordination here, and the properties that depend on it, needn't be a real glass's.", "remarks": ["HSE06's highest filled and lowest empty levels at Γ, which may be a defect's, lie 4.50, 4.60, 4.57, 4.33 eV apart in the cells. It puts the six levels on each side of the gap 1.06 eV further apart, on average, than r²SCAN does.", "Tauc's line is fitted to the cells' mean r²SCAN spectrum of independent electrons, raised by that much, where α is 30,000 to 200,000 cm⁻¹. α first reaches 10,000 cm⁻¹ at 4.75 eV and 100,000 cm⁻¹ at 5.90 eV.", "The cells' own indices are 1.766, 1.785, 1.854, 1.756, and those cells' mean density is 3.153 g/cm³."]}, "run_times": ["melt and quench on the learned potential PET-MAD-S 1.6 (with VASP's single points, to correct its pressure), 6 runs (96 to 99 atoms): 6,228 to 9,549 s each on 4 vCPUs (AMD EPYC).", "r²SCAN+rVV10 relaxation in VASP, 6 runs (96 to 99 atoms): 346 to 717 s each on 16 vCPUs (AMD EPYC).", "r²SCAN response to a field in VASP, 4 runs (96 to 99 atoms): 1,325 to 2,323 s each on 16 vCPUs (AMD EPYC).", "r²SCAN response to a field in VASP (again, by damped steps, as the Born charges had missed their sum rule), 2 runs (99 atoms): 1,783 to 3,508 s each on 16 vCPUs (AMD EPYC, Intel Xeon).", "r²SCAN+rVV10 force constants in VASP, 4 runs (96 to 99 atoms): 413 to 783 s each on 16 vCPUs (AMD EPYC).", "r²SCAN+rVV10 elastic constants in VASP, 6 runs (96 to 99 atoms): 579 to 1,729 s each on 16 vCPUs (AMD EPYC, Intel Xeon).", "HSE06 levels in VASP, 4 runs (96 to 99 atoms): 120 to 224 s each on 16 vCPUs (AMD EPYC, Intel Xeon).", "r²SCAN optical spectrum in VASP, 4 runs (96 to 99 atoms): 432 to 1,303 s each on 16 vCPUs (AMD EPYC)."]}